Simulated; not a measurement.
{"formula": "Rb2NdErTe4", "space_group": "P2/m", "property": "relaxed structure and formation energy", "method": {"name": "r²SCAN+rVV10", "program": "our DFT code"}, "notes": ["A learned potential took the relaxation's first steps, and DFT finished it. No distortion of lower symmetry was looked for, except any that an order of spins or orbitals brings, so the crystal may be unstable against one.", "The hull is built from a list of measured and predicted phases of these elements, in the same method. Most of those were relaxed by a learned potential and then loosely by DFT, which in a few left the potential's cell as it was.", "A label such as Rb1 counts that element's sites, in the structure's order.", "The formation energy is relative to bcc Rb, double hcp Nd, hcp Er (taken without spin, though weak 5d moments would lower that metal by about 20 meV per atom in r²SCAN with 4f frozen) and trigonal Te.", "Our list of phases has no other structure of this formula, so none was compared.", "Nd and Er are calculated as trivalent, with their 4f electrons held in the core, so those moments and levels are left out. Their PAW files are pslibrary's, regenerated with an added f projector that was set by agreement with VASP.", "Holding 4f in the core leaves false steps in formation energy from one lanthanide to the next. The energy above the hull mostly cancels these steps. A frozen 4f shell overstates the lanthanides' contraction. In our r²SCAN tests against measured cells, insulators' volumes were typically 2% too large with Pr or Nd and 1 to 2% too small with Dy to Tm, against 0.5% too large with Y, La or Lu.", "The gap in r²SCAN+rVV10 is typically 20 to 30% too narrow, by our tests."], "structure": {"cell": {"a": 7.847, "b": 4.525, "c": 8.837, "beta": 107.18}, "sites": [["Rb", "1a", 0, 0, 0], ["Rb", "1e", 0.5, 0.5, 0], ["Nd", "1f", 0, 0.5, 0.5], ["Er", "1g", 0.5, 0, 0.5], ["Te", "2m", 0.2442, 0, 0.706], ["Te", "2n", 0.2747, 0.5, 0.2984]], "relaxed_in": "r²SCAN+rVV10", "before_relaxation": {"source": "a calculated one from the Alexandria database", "space_group": "P2/m", "cell": {"a": 7.926, "b": 4.574, "c": 8.961, "beta": 107.14}, "sites": [["Rb", "1a", 0, 0, 0], ["Rb", "1e", 0.5, 0.5, 0], ["Nd", "1f", 0, 0.5, 0.5], ["Er", "1g", 0.5, 0, 0.5], ["Te", "2m", 0.243, 0, 0.7032], ["Te", "2n", 0.2752, 0.5, 0.3008]]}}, "values": {"formation_energy_eV_per_atom": -1.646, "energy_above_hull_meV_per_atom": 5, "band_gap_eV": 1.53, "gap_is_direct": true, "least_direct_gap_eV": 1.53, "density_g_per_cm3": 5.5, "volume_Å3_per_atom": 37.47, "magnetic_order_without_4f_moments": "none", "dimensions_of_bonding": 3, "is_polar": false, "nearest_neighbours_Å": {"Er–Te": 3.08, "Nd–Te": 3.17, "Rb–Te": 3.58}, "neighbours": {"Rb1": "6 Te (4 at 3.65 and 2 at 3.66 Å) [RbTe₆ octahedron, angles 76 to 104°]", "Rb2": "6 Te at 3.58 Å [RbTe₆ octahedron, angles 76 to 104°]", "Nd": "6 Te (4 at 3.17 and 2 at 3.18 Å) [NdTe₆ octahedron, angles 86 to 94°]", "Er": "6 Te (2 at 3.08 and 4 at 3.09 Å) [ErTe₆ octahedron, angles 86 to 94°]", "Te1": "1 Er at 3.08 Å, 2 Nd at 3.17 Å and 3 Rb (2 at 3.58 and 1 at 3.66 Å)", "Te2": "2 Er at 3.09 Å, 1 Nd at 3.18 Å and 3 Rb (1 at 3.58 and 2 at 3.65 Å)"}, "lowest_mixture_of_other_formulas": [{"formula": "RbErTe2", "space_group": "R-3m", "share_of_atoms": 0.5, "formation_energy_eV_per_atom": -1.63, "structure_is_by_analogy": true}, {"formula": "RbNdTe2", "space_group": "R-3m", "share_of_atoms": 0.5, "formation_energy_eV_per_atom": -1.672, "structure_is_from": "the Materials Project"}], "energy_above_that_mixture_meV_per_atom": 5}, "notes_on_the_results": {"notes": ["Through its 6 Te, Nd shares edges with 2 Nd and 4 Er. Through its 6 Te, Er shares edges with 4 Nd and 2 Er. That count leaves out Rb.", "No moments survive from a start with parallel spins.", "The band gap is direct, at Γ. The conduction bands are as low at the zone-boundary point k = (0.5, 0.5, −0.5), to within 0.01 eV. The calculation leaves out spin–orbit coupling, which may narrow its gap. In our tests on 257 tellurides, it took 0.2 eV off the gap in the median, and up to 0.6. Here k is in the reciprocal axes of the conventional cell.", "A further run with spin–orbit coupling gave no result, since in it the electrons did not reach self-consistency."], "on_the_method": {"known_error": "On compounds with a large volume per atom in our tests, it missed measured formation enthalpies by 0.06 eV per atom and volumes by 1.7% on average. Its competing phases and elements may have used any of our builds. Put on one zero, their energies agreed within 0.13 meV per atom in nine of ten, but about one magnetic run in fifty ended in another state."}}, "run_times": {"relaxation_and_ground_state": ["The learned potential PET-OMat, first guess at the structure, which DFT may not use (8 atoms): 9 s on 4 vCPUs (Intel Xeon).", "Our DFT code, r²SCAN+rVV10 single point (8 atoms, 32 k-points, spin-polarised): 21 s on 4 vCPUs (Intel Xeon).", "Our DFT code, r²SCAN+rVV10 relaxation (8 atoms, 32 k-points, 6 steps): 35 s on 4 vCPUs (Intel Xeon).", "Our DFT code, r²SCAN+rVV10 relaxation (8 atoms, 140 k-points, 3 steps): 14 s on 16 vCPUs (Intel Xeon).", "Our DFT code, r²SCAN+rVV10 single point with band energies (8 atoms, 32 k-points, bands at 88 k-points): 10 s on 16 vCPUs (Intel Xeon).", "Our DFT code, r²SCAN+rVV10 single point with band energies (8 atoms, 32 k-points, bands at 19 k-points): 21 s on 4 vCPUs (Intel Xeon)."]}}